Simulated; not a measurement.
{"formula": "PbGe2Br6", "space_group": "C2/m", "property": "spin–orbit splittings at the band edges", "method": {"name": "r²SCAN with spin–orbit coupling", "program": "dft", "known_error": "In our tests on 11 semiconductors with no atom heavier than tellurium, r²SCAN's split-off energies were typically 5% under the measured ones (in Carrier and Wei, arXiv:cond-mat/0403409), while its gaps are usually too narrow, and its spin splittings have had only one test against measurement (Sakano et al., arXiv:1205.3005)."}, "notes": ["The bands, and so the gap, were made self-consistent with spin–orbit coupling, with no atom moved.", "The crystal has an inversion, which with time reversal keeps every level twofold, so no band's spins are split.", "Coordinates of k are in the reciprocal axes of the conventional cell.", "The remaining notes are on the crystal's structure and ground state.", "Without spin–orbit coupling, the gap in r²SCAN+rVV10 of a halide of Tl or Pb is typically about 10% too narrow.", "With spin–orbit coupling a gap in r²SCAN+rVV10 is usually too narrow, so it needn't be nearer the real one than the gap without."], "structure": {"cell": {"a": 17.258, "b": 4.107, "c": 8.079, "beta": 99.84}, "sites": [["Pb", "2a", 0, 0, 0], ["Ge", "4i", 0.3298, 0, 0.6581], ["Br", "4i", 0.1781, 0, 0.1057], ["Br", "4i", 0.168, 0, 0.5853], ["Br", "4i", 0.4986, 0, 0.7282]], "relaxed_in": "r²SCAN+rVV10", "starting_structure": "a calculated one from the Alexandria database"}, "values": {"r²SCAN_gap_without_the_coupling_eV": 2.51, "r²SCAN_gap_with_the_coupling_eV": 2.37, "valence_top_at": "near k = (1, 0.28, −0.5)", "conduction_bottom_at": "zone-boundary point k = (1, 0, −0.5)", "valence_spin_splitting_meV": 0, "valence_spin_splitting_coefficient_α_eV_Å": 0, "conduction_spin_splitting_meV": 0, "conduction_spin_splitting_coefficient_α_eV_Å": 0}, "ground_state": {"method": "r²SCAN+rVV10", "program": "dft", "energy_above_hull_meV_per_atom": 34, "magnetic_order": "none"}, "notes_on_the_results": {"notes": ["Without the coupling, neither edge is a threefold level that lies clear of the other bands, so no split-off energy is given."]}, "run_times": {"this_property": ["r²SCAN single point, 2 runs (9 atoms): 10 s (36 k-points) and 15 s (162 k-points) on 4 vCPUs (Intel Xeon).", "r²SCAN single point with band energies (9 atoms, 36 k-points, bands at 86 k-points): 11 s on 16 vCPUs (Intel Xeon).", "r²SCAN single point with band energies, 3 runs (9 atoms, 36 k-points): from 8 s (bands at 15 k-points) to 21 s (bands at 42 k-points) on 4 vCPUs (Intel Xeon), summing to 37 s.", "r²SCAN+SOC single point with band energies (9 atoms, 36 k-points, with a search for the band edges over many further k-points): 6 s on 16 vCPUs (AMD EPYC).", "Together these used 8.7 vCPU-minutes."]}}